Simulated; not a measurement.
{"formula": "Nb5Ge3", "space_group": "I4/mcm", "property": "lattice thermal conductivity", "of": {"temperature_K": 600}, "method": {"name": "the phonons' Boltzmann equation with three-phonon, four-phonon and isotope scattering but none by electrons, and wave-like tunnelling between branches, on forces from r²SCAN", "program": "The DFT code, phono3py 4.13 and FourPhonon 1.3, with our own scripts for the force constants", "known_error": "In our test on six metals, against the lattice's part in published calculations that have the electrons' scattering, three came within 15% and three were about 2 to 4 times too high, and four carbides and nitrides that we checked for their high values were 4 to 9 times too high."}, "notes": ["The conductivity is a mean over directions, for the perfect lattice as it is at 0 K, whether or not that survives to this temperature.", "The force constants were fitted to the forces in 68 randomly displaced supercells, without the long-range forces of Born charges, which need a gap.", "In r²SCAN the crystal has no gap, or one of under 0.1 eV. Heat that electrons carry, which is most of a good metal's, is left out, and so is their scattering of phonons. In our test, InAs, InSb and black phosphorus, whose calculated gaps are under 0.1 eV, came within 13% of their measured conductivities. Cu, TiC and θ-TaN came within 15% of the lattice's part in published calculations that have that scattering, but W was 4 times as high. Al was about 2 to 3.5 times as high as published even without it. TiN, HfN, TaC and NbC, which were checked for their high values, were 4 to 9 times as high as published lattice parts.", "The strongest bonds set the cubic forces' share, which says little of a loosely held atom.", "The carriers' medians are weighted by the heat that each mode carries, and that of the free path needn't be the product of the other two. These medians follow whichever modes still carry the heat, so more scattering can raise them.", "Branches are counted from the lowest at each wavevector.", "The phonons' mesh has 490 wavevectors, and a listed mode's share of the heat is that of all its equivalent wavevectors together. The modes nearest Γ also stand for the longer waves that the mesh misses, so their shares, and those of the lowest frequencies, depend on the mesh.", "Tunnelling between branches is in the conductivity, and is left out of the shares of the heat and of the medians. Tunnelling isn't calculated again for any figure in grains, with one isotope or without four-phonon scattering.", "The grains' walls are taken to scatter every phonon.", "The heat capacity and the diffusivity too are the vibrations' alone.", "The supercells' electrons are smeared by 0.2 eV, which weakens any anomaly that comes from the Fermi surface.", "Wavevectors q are in the reciprocal axes of the conventional cell."], "caution": "Some of these results are doubtful; see the notes after them.", "values": {"conductivity_W_per_m_K": 6.1, "conductivity_by_axis_W_per_m_K": {"a": 6.6, "b": 6.6, "c": 5.0}, "isotopically_pure_conductivity_W_per_m_K": 6.2, "conductivity_in_100_nm_grains_W_per_m_K": 4.6, "lattice_thermal_diffusivity_mm2_per_s": 2.5, "isochoric_heat_capacity_MJ_per_m3_K": 2.42, "heat_carriers": {"median_free_path_nm": 23, "median_speed_km_per_s": 3.1, "median_lifetime_ps": 7.8, "percent_of_heat_capacity_that_carries_half_the_heat": 1.5}, "frequency_below_which_heat_is_carried_cm-1": {"50%": 88, "90%": 193}, "percent_of_heat_by_frequency_cm-1": {"0 to 50": 21, "50 to 75": 19, "75 to 100": 20, "100 to 125": 12, "125 to 150": 7, "150 to 175": 6, "175 to 200": 6, "200 to 225": 5, "over 225": 3}, "percent_of_heat_by_branch": {"1": 20, "2": 19, "3": 26, "4": 3, "5": 1, "6": 2, "7 to 48": 29}, "modes_that_carry_the_most_heat": [{"branch": 3, "at": "q = (1/7, 0, 0)", "equivalent_wavevectors": 4, "frequency_cm-1": 47, "speed_km_per_s": 6.4, "lifetime_ps": 22, "percent_of_heat": 4.0}, {"branch": 3, "at": "q = (1/7, 0, 1/5)", "equivalent_wavevectors": 8, "frequency_cm-1": 57, "speed_km_per_s": 6.1, "lifetime_ps": 13, "percent_of_heat": 3.4}, {"branch": 3, "at": "q = (2/7, 1/7, 1/5)", "equivalent_wavevectors": 16, "frequency_cm-1": 102, "speed_km_per_s": 5.0, "lifetime_ps": 9.5, "percent_of_heat": 2.5}, {"branch": 3, "at": "q = (1/7, 1/7, 1/5)", "equivalent_wavevectors": 8, "frequency_cm-1": 72, "speed_km_per_s": 5.8, "lifetime_ps": 11, "percent_of_heat": 2.4}, {"branch": 3, "at": "q = (0, 0, 1/5)", "equivalent_wavevectors": 2, "frequency_cm-1": 34, "speed_km_per_s": 6.0, "lifetime_ps": 38, "percent_of_heat": 2.1}, {"branch": 3, "at": "q = (1/7, 0, 2/5)", "equivalent_wavevectors": 8, "frequency_cm-1": 80, "speed_km_per_s": 5.5, "lifetime_ps": 12, "percent_of_heat": 1.9}, {"branch": 2, "at": "q = (1/7, 0, 1/5)", "equivalent_wavevectors": 8, "frequency_cm-1": 33, "speed_km_per_s": 3.6, "lifetime_ps": 21, "percent_of_heat": 1.9}, {"branch": 1, "at": "q = (1/7, 0, 1/5)", "equivalent_wavevectors": 8, "frequency_cm-1": 32, "speed_km_per_s": 3.5, "lifetime_ps": 22, "percent_of_heat": 1.9}], "heat_capacity_weighted_anharmonic_linewidth_percent_of_frequency": 0.72, "cubic_forces_at_classical_thermal_displacements_percent_of_harmonic": 17, "four_phonon_percent_of_heat_carrying_phonons_scattering": 8, "tunnelling_percent_of_conductivity": 5}, "structure": {"cell": {"a": 6.685, "c": 12.029}, "sites": [["Nb", "4c", 0, 0, 0], ["Nb", "16l", 0.1633, 0.6633, 0.1521], ["Ge", "4a", 0, 0, 0.25], ["Ge", "8h", 0.3656, 0.8656, 0]], "relaxed_in": "r²SCAN", "starting_structure": "a calculated one from the Materials Project"}, "ground_state": {"method": "r²SCAN", "program": "dft", "energy_above_hull_meV_per_atom": 0, "magnetic_order": "none"}, "notes_on_the_results": {"notes": ["Its phonons live so long that scattering by electrons, which is left out, may well dominate. So the conductivity may be several times too high, and fall too fast with temperature.", "The conductivity would be 10% higher without four-phonon scattering, and unchanged in the relaxation-time approximation.", "Our own correction for the longest sound waves, which phono3py's mesh samples poorly, gives 10% of the conductivity.", "A separate calculation of its harmonic spectrum, by frozen waves, found no imaginary mode at its own wavevectors."]}, "run_times": {"this_property": ["Drawing of randomly displaced supercells: 2 s on 4 vCPUs (AMD EPYC).", "r²SCAN single point, 72 runs: from 20 s (48 atoms, 16 k-points) to 2.1 min (80 atoms, 50 k-points) on 16 vCPUs (AMD EPYC), summing to 66 min.", "phono3py and FourPhonon, phonon Boltzmann transport with three-phonon scattering and randomly sampled four-phonon processes, after a fit of force constants to given forces (16 atoms, 490 three-phonon q-points): 4.0 min on 16 vCPUs (AMD EPYC).", "Together these used 19 vCPU-hours."]}}